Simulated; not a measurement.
{"material": "Ta₂AlC on 6H-SiC(0001)", "family": "contacts to silicon carbide", "design": {"semiconductor": "6H-SiC", "face": "(0001)", "contact": "Ta2AlC"}, "name": "Ta₂AlC on 6H-SiC(0001)", "semiconductor": "6H-SiC", "semiconductor_face": "(0001)", "contact": "Ta2AlC", "contact_structure": "MAX phase", "contact_space_group": "P6_3/mmc", "spin": "none, so any magnetic order is left out", "terminating_element": null, "segregated_element": null, "method": "Periodic cells of alternating semiconductor and contact, each with two interfaces and its own orientation of the contact, which takes the strain. The learned potential PET-MAD chose each cell's endings and arrangement. Our DFT code then relaxed all but the semiconductor's middle in r²SCAN (PAW, 480 eV). A barrier joins r²SCAN's Fermi level to the bulk's HSE06 band edges through the electrostatic potential in that middle, with spin–orbit coupling in the valence edge. It is the named face's, and the interface energy is the mean of that face's and the opposite one's. The interface energy is against the bulk semiconductor and the strained contact, whose strain energy is the learned potential's, at the chemical potentials given, which are in the middle of any range that is left free, and against the pure element for any added atoms. That with no reservoir has each cell at the potentials that favour it least, of those that the two crystals allow. A relaxation has settled once its forces are under 0.12 eV/Å and the next step promises under 0.03 eV, or once they are under 0.35 eV/Å and two steps have gained under 0.03 eV.", "check_against_measurements": {"summary": "This method failed its comparison with measurements on such contacts. Against 8 published barriers of cleanly laid or reacted contacts on bare 6H-SiC, it was 0.39 eV off (root mean square), and 0.18 eV too high on average. Seven more, on oxygen-covered 3C-SiC, were 0.71 eV too low. Over all 15, the difference between two contacts was 0.51 eV off, which is worse than the 0.41 eV of predicting none, and had the right sign in only 12 of 23 pairs that differ by 0.2 eV or more. Most compounds, and interface energies, are unchecked. The calculated gaps are 0.11 to 0.14 eV under the measured ones in Hara's thesis (Kyoto University). So these values are this method's, and aren't known to be a real contact's.", "properties": {}}, "notes": ["with one cell, the barrier is that of the arrangement found, and another search could give a different one", "on this polar face the barrier is rough, as the potential's slope in the semiconductor's middle is followed in a straight line to the face", "every interface is clean and at 0 K; the search lets the outer 3 to 4 Å of each crystal mix, which for a reactive metal can take up most or all of the contact, as that may be only 11 Å thick", "the search is short and can miss the lowest arrangement, and the barriers have no image lowering or band bending", "the k-mesh is shifted to leave out the zone's centre, so states at a band's very edge aren't sampled; a negative barrier means that the Fermi level lies in the band, and its size is rough", "VASP supplied the band edges' small steps from the k-mesh to the true extrema, and the spin–orbit shift", "the search could add or remove outer atoms, so the element that meets the contact needn't be the one that usually ends this face"], "electron_barrier_eV": 0.09, "hole_barrier_eV": 2.82, "hse06_band_gap_eV": 2.91, "interface_energy_J_per_m2": 0.62, "interface_energy_with_no_reservoir_J_per_m2": 2.01, "values_are": "means over the cells", "cells_without_a_result": 0, "barrier_standard_error_eV": 0.27, "barrier_standard_error_is": "from the 0.27 eV by which such a contact's cells usually scatter", "chemical_potentials_against_the_elements_eV": {"Si": -0.36, "C": -0.36, "Ta": -0.53, "Al": -1.07}, "cells": [{"contact_face": "(0001)", "contact_strains_percent": [0.0, 0.0], "area_angstrom2": 24.6, "formula": "C33Al6Si27Ta18", "electron_barrier_eV": 0.09, "hole_barrier_eV": 2.82, "interface_energy_J_per_m2": 0.62, "rough_electron_barrier_at_the_opposite_face_eV": 0.06, "k_mesh": [6, 6, 1], "largest_force_eV_per_angstrom": 0.046, "relaxation_settled": true, "thickest_mixed_layer_angstrom": 0.0, "contact_atoms": 33, "contact_atoms_over_3.6_angstrom_from_the_semiconductors": 27, "structure_from_the_learned_potential": {"lattice_angstrom": [[0.0, 5.329, 0.0], [-4.615, -2.664, 0.0], [-1.547, 0.886, 40.615]], "species": ["Ta", "Ta", "Ta", "C", "C", "C", "Ta", "Ta", "Ta", "Si", "Si", "Si", "C", "C", "C", "Si", "Si", "Si", "C", "C", "C", "Si", "Si", "Si", "C", "C", "C", "Si", "Si", "Si", "C", "C", "C", "Si", "Si", "Si", "C", "C", "C", "Si", "Si", "Si", "C", "C", "C", "Si", "Si", "Si", "C", "C", "C", "Si", "Si", "Si", "C", "C", "C", "Si", "Si", "Si", "Ta", "Ta", "Ta", "C", "C", "C", "Ta", "Ta", "Ta", "Al", "Al", "Al", "Ta", "Ta", "Ta", "C", "C", "C", "Ta", "Ta", "Ta", "Al", "Al", "Al"], "cartesian_positions_angstrom": [[-3.073, 1.776, -14.199], [-4.611, -0.888, -14.199], [-1.535, -0.888, -14.199], [-3.071, -0.002, -12.94], [-1.533, 2.663, -12.94], [-4.61, -2.666, -12.94], [-3.071, -1.778, -11.676], [-4.609, 0.887, -11.676], [-1.533, 0.887, -11.676], [-4.614, -0.889, -9.733], [-1.537, 4.44, -9.733], [-3.075, 1.776, -9.733], [-4.615, -0.888, -7.867], [-1.538, -0.889, -7.867], [-3.077, 1.776, -7.867], [-4.616, -2.665, -7.23], [-1.539, 2.664, -7.23], [-3.077, -0.001, -7.23], [-3.079, -0.0, -5.35], [-0.001, -0.001, -5.35], [-1.539, 2.665, -5.35], [-0.001, 1.775, -4.711], [-1.54, 4.442, -4.711], [-3.077, 1.776, -4.711], [0.0, 1.776, -2.831], [-1.538, 4.441, -2.831], [-3.077, 1.776, -2.831], [-1.538, 0.888, -2.204], [-3.077, -1.776, -2.204], [0.0, 3.553, -2.204], [-1.538, 0.888, -0.317], [-3.077, -1.776, -0.317], [0.0, 3.553, -0.317], [-3.077, 0.0, 0.314], [0.0, 0.0, 0.314], [-1.538, 2.664, 0.314], [-3.077, 0.0, 2.206], [0.0, 0.0, 2.206], [-1.538, 2.664, 2.206], [-1.538, 0.888, 2.831], [-3.077, -1.776, 2.831], [0.0, 3.553, 2.831], [-1.538, 0.889, 4.729], [-3.077, -1.775, 4.729], [-0.0, 3.553, 4.729], [0.0, 1.777, 5.341], [-1.538, 4.441, 5.341], [-3.077, 1.777, 5.339], [-4.614, -0.887, 7.249], [-3.076, 1.779, 7.248], [-1.538, 4.443, 7.25], [-1.538, 2.666, 7.856], [-3.077, 0.003, 7.856], [-4.614, 2.666, 7.856], [-3.079, 0.0, 9.772], [-1.541, 2.665, 9.772], [-4.617, 2.665, 9.772], [-1.54, 4.441, 10.376], [-3.078, 1.777, 10.376], [-4.617, -0.888, 10.376], [-1.543, 2.668, 12.432], [-3.081, 0.004, 12.432], [-0.004, 5.332, 12.432], [-3.08, 3.555, 13.7], [-1.541, 0.891, 13.7], [-0.003, 3.555, 13.7], [-0.004, 1.781, 14.948], [-3.08, 1.781, 14.948], [-1.542, 4.445, 14.948], [-1.548, 2.666, 17.181], [-3.086, 0.001, 17.181], [-0.01, 5.33, 17.181], [-3.083, 1.778, 19.417], [-0.006, 1.778, 19.417], [-1.544, 4.443, 19.417], [-3.08, 3.553, 20.67], [-0.004, 3.553, 20.67], [-1.542, 0.889, 20.67], [-1.543, 2.665, 21.928], [-3.081, 0.0, 21.928], [-0.004, 5.329, 21.928], [-3.085, 1.773, 24.17], [-0.009, 1.773, 24.17], [-1.547, 4.438, 24.17]]}, "structure_relaxed_in_r2scan": {"lattice_angstrom": [[0.0, 5.329, 0.0], [-4.615, -2.664, 0.0], [-1.546, 0.892, 40.545]], "species": ["Ta", "Ta", "Ta", "C", "C", "C", "Ta", "Ta", "Ta", "Si", "Si", "Si", "C", "C", "C", "Si", "Si", "Si", "C", "C", "C", "Si", "Si", "Si", "C", "C", "C", "Si", "Si", "Si", "C", "C", "C", "Si", "Si", "Si", "C", "C", "C", "Si", "Si", "Si", "C", "C", "C", "Si", "Si", "Si", "C", "C", "C", "Si", "Si", "Si", "C", "C", "C", "Si", "Si", "Si", "Ta", "Ta", "Ta", "C", "C", "C", "Ta", "Ta", "Ta", "Al", "Al", "Al", "Ta", "Ta", "Ta", "C", "C", "C", "Ta", "Ta", "Ta", "Al", "Al", "Al"], "cartesian_positions_angstrom": [[-3.073, 1.774, -14.15], [-4.611, -0.89, -14.15], [-1.535, -0.89, -14.15], [-3.072, -0.003, -12.904], [-1.533, 2.662, -12.904], [-4.61, -2.667, -12.904], [-3.067, -1.782, -11.636], [-4.605, 0.883, -11.636], [-1.529, 0.883, -11.636], [-4.617, -0.887, -9.742], [-1.54, 4.442, -9.742], [-3.079, 1.778, -9.742], [-4.615, -0.888, -7.863], [-1.539, -0.888, -7.863], [-3.077, 1.777, -7.863], [-4.616, -2.664, -7.239], [-1.539, 2.665, -7.239], [-3.078, 0.001, -7.239], [-3.076, -0.001, -5.346], [0.0, -0.0, -5.346], [-1.538, 2.664, -5.346], [0.0, 1.776, -4.719], [-1.538, 4.44, -4.719], [-3.076, 1.776, -4.719], [0.0, 1.776, -2.831], [-1.538, 4.441, -2.831], [-3.077, 1.776, -2.831], [-1.538, 0.888, -2.204], [-3.077, -1.776, -2.204], [0.0, 3.553, -2.204], [-1.538, 0.888, -0.317], [-3.077, -1.776, -0.317], [0.0, 3.553, -0.317], [-3.077, 0.0, 0.314], [0.0, 0.0, 0.314], [-1.538, 2.664, 0.314], [-3.077, 0.0, 2.206], [0.0, 0.0, 2.206], [-1.538, 2.664, 2.206], [-1.538, 0.888, 2.831], [-3.077, -1.776, 2.831], [0.0, 3.553, 2.831], [-1.537, 0.889, 4.718], [-3.076, -1.775, 4.718], [0.001, 3.554, 4.718], [0.001, 1.777, 5.344], [-1.537, 4.442, 5.344], [-3.075, 1.778, 5.344], [-4.615, -0.888, 7.232], [-3.076, 1.777, 7.232], [-1.538, 4.441, 7.232], [-1.538, 2.665, 7.86], [-3.076, 0.0, 7.86], [-4.615, 2.665, 7.86], [-3.076, -0.0, 9.746], [-1.538, 2.664, 9.746], [-4.615, 2.664, 9.746], [-1.538, 4.44, 10.399], [-3.077, 1.776, 10.399], [-4.615, -0.888, 10.399], [-1.538, 2.664, 12.49], [-3.076, -0.0, 12.49], [0.0, 5.328, 12.49], [-3.079, 3.554, 13.746], [-1.541, 0.889, 13.746], [-0.002, 3.554, 13.746], [-0.006, 1.779, 14.984], [-3.083, 1.779, 14.984], [-1.544, 4.444, 14.984], [-1.543, 2.666, 17.208], [-3.081, 0.002, 17.208], [-0.004, 5.331, 17.208], [-3.088, 1.782, 19.427], [-0.012, 1.782, 19.427], [-1.55, 4.447, 19.427], [-3.082, 3.555, 20.681], [-0.005, 3.555, 20.681], [-1.543, 0.89, 20.681], [-1.538, 2.663, 21.939], [-3.076, -0.001, 21.939], [0.0, 5.328, 21.939], [-3.082, 1.778, 24.161], [-0.005, 1.778, 24.161], [-1.544, 4.442, 24.161]]}}], "notes_on_the_results": {"notes": ["the search could add or remove atoms at the chemical potentials given, as if from a reservoir, and the interface energy includes what that gained; had the two crystals been their only source, with pure elements left over, the same cells would give 2.01 J/m², or less if those elements reacted in turn"]}, "run_times": ["structure search with the learned potential PET-MAD, 2 runs (84 to 237 atoms): 470 to 1,011 s each on 16 vCPUs (AMD EPYC).", "r²SCAN relaxation in our DFT code (84 atoms): 77 s on 16 vCPUs (AMD EPYC).", "r²SCAN single point in our DFT code (84 atoms): 121 s on 16 vCPUs (AMD EPYC)."]}